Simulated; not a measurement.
{"formula": "SrSn2Se3", "space_group": "Pmc2_1", "property": "spin–orbit splittings at the band edges", "method": {"name": "r²SCAN with spin–orbit coupling", "program": "dft", "known_error": "In our tests on 11 semiconductors with no atom heavier than tellurium, r²SCAN's split-off energies were typically 5% under the measured ones (in Carrier and Wei, arXiv:cond-mat/0403409), while its gaps are usually too narrow, and its spin splittings have had only one test against measurement (Sakano et al., arXiv:1205.3005)."}, "notes": ["The bands, and so the gap, were made self-consistent with spin–orbit coupling, with no atom moved.", "Coordinates of k are in the reciprocal axes of the conventional cell."], "caution": "The crystal's structure or ground state is in some doubt; see the notes after the results.", "structure": {"cell": {"a": 4.049, "b": 11.112, "c": 7.502}, "sites": [["Sr", "2a", 0, 0.1316, 0], ["Sn", "2a", 0, 0.1807, 0.4656], ["Sn", "2b", 0.5, 0.4973, 0.5045], ["Se", "2a", 0, 0.3705, 0.6902], ["Se", "2b", 0.5, 0.0637, 0.6903], ["Se", "2b", 0.5, 0.2943, 0.208]], "relaxed_in": "r²SCAN+rVV10", "starting_structure": "a calculated one from the Alexandria database"}, "values": {"r²SCAN_gap_without_the_coupling_eV": 0.54, "r²SCAN_gap_with_the_coupling_eV": 0.51, "valence_top_at": "near k = (0.06, 0, 0)", "conduction_bottom_at": "Γ", "valence_spin_splitting_meV": 43, "valence_spin_splitting_coefficient_α_eV_Å": 0.62, "conduction_spin_splitting_meV": 0, "conduction_spin_splitting_coefficient_α_eV_Å": 0.18}, "ground_state": {"method": "r²SCAN+rVV10", "program": "dft", "energy_above_hull_meV_per_atom": 108, "magnetic_order": "none"}, "notes_on_the_results": {"notes": ["Without the coupling, neither edge is a threefold level that lies clear of the other bands, so no split-off energy is given.", "Spins at the valence edge: the band's two branches lie 43 meV apart. The edge lies 0.097 Å⁻¹ from Γ, where time reversal makes them meet, and 19 meV higher than the band there. Near Γ they part by 2αk, with a linear coefficient α of 0.62 eV Å along [0 1 0], 0.25 along [1 0 0], and next to nothing at right angles to both. The edge's offset is partly in a direction with less splitting, and parts the levels only as 0.038 Å⁻¹ would at the largest α. The spins mix Rashba's pattern with Dresselhaus's. Their component along any one axis makes up at most 87% of their squared length, with each direction of k weighted by its splitting squared. Rashba's pattern makes up 84% of the spins' squared length, with the same weights.", "Spins at the conduction edge: the band's two branches lie within 1 meV of each other. Near Γ they part by 2αk, with a linear coefficient α of 0.18 eV Å along [0 1 0], 0.11 along [1 0 0], and next to nothing at right angles to both. The spins circle round the point at right angles to k, in Rashba's pattern. Their component along any one axis makes up at most 73% of their squared length, with each direction of k weighted by its splitting squared. Rashba's pattern makes up 94% of the spins' squared length, with the same weights.", "The remaining notes are on the crystal's structure and ground state.", "Another structure of this formula, one from Alexandria in space group Immm, lies 52 meV per atom below the crystal.", "At its size, the gap in r²SCAN+rVV10 is typically 20 to 40% too narrow, by our tests, and can be under half the real one."]}, "run_times": {"this_property": ["r²SCAN single point, 2 runs (12 atoms): 19 s (24 k-points) and 38 s (120 k-points) on 4 vCPUs (Intel Xeon).", "r²SCAN single point with band energies (12 atoms, 60 k-points, bands at 88 k-points): 17 s on 16 vCPUs (AMD EPYC).", "r²SCAN single point with band energies (12 atoms, 60 k-points, bands at 17 k-points): 29 s on 4 vCPUs (Intel Xeon).", "r²SCAN+SOC single point with band energies (12 atoms, 48 k-points, with a search for the band edges over many further k-points): 63 s on 16 vCPUs (AMD EPYC).", "Together these used 27 vCPU-minutes."]}}